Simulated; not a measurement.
{"title": "First ligand exchange, on hydroxylated β-Ga₂O₃(010), with 5.8 terminal OH and 5.8 bridging OH per nm²: In(NMe₂)₃ monomer binds at O–H and loses NMe₂ as HNMe₂", "sort": "first ligand exchange", "process": "Steps of this sort occur in a precursor's half-cycle of atomic layer deposition. These molecules and this surface are one of many combinations that were calculated for comparison, and need not be a working process.", "equation": "O–H* + In(NMe₂)₃ → O–In(NMe₂)₂* + HNMe₂", "notation": "A star marks what is bound to the surface. NMe₂ is dimethylamido. In(NMe₂)₃ arrives as a monomer. Such compounds can form dimers or chains, and the energies leave out what it takes to part those.", "surface": "hydroxylated β-Ga₂O₃(010), with 5.8 terminal OH and 5.8 bridging OH per nm²", "molecules": ["In(NMe₂)₃, tris(dimethylamido)indium", "HNMe₂, dimethylamine"], "series": [{"series": "on several surfaces: In(NMe₂)₃ monomer binds at X–H and loses NMe₂ as HNMe₂", "what_changes": "the surface", "here": "hydroxylated β-Ga₂O₃(010), with 5.8 terminal OH and 5.8 bridging OH per nm²"}, {"series": "on hydroxylated β-Ga₂O₃(010), with 5.8 terminal OH and 5.8 bridging OH per nm²: M(NMe₂)₃ binds at O–H and loses NMe₂ as HNMe₂", "what_changes": "the central atom M", "here": "In (monomer)"}, {"series": "on hydroxylated β-Ga₂O₃(010), with 5.8 terminal OH and 5.8 bridging OH per nm²: InL₃ binds at O–H and loses L as HL", "what_changes": "the ligand L", "here": "NMe₂ (monomer)"}], "method": {"slab": "The slab was cut from the bulk crystal, with 6 planes, of which the lowest 2 are held. Water was split on it, at places that were sought with the learned potential PET-MAD and ranked in r²SCAN+rVV10. Its back has the same ending, which is held too. The cell has r²SCAN+rVV10's own lattice constants. For this record DFT relaxed all but the 64 held atoms of the slab's 168 (Ga₄₈H₃₂O₈₈), in a periodic cell of 11.59 by 12.21 Å at 104° (1.37 nm²) that is 30 Å high.", "dft": "Plane-wave PAW DFT in our DFT code, with a cutoff of 540 eV (around which the plane waves fade out), the Γ point alone, Gaussian smearing of 0.01 eV and a dipole correction. Each gas is one molecule in a box, at the same cutoff. Structures were converged on r²SCAN+rVV10's own forces, to 0.03 eV/Å unless a doubt says otherwise, by our optimiser, in which a learned potential only chooses the next point. Each energy is then a single point with a search for lower electronic states, magnetic ones included. The values in HSE06-D3(BJ), rev-vdW-DF2 and RPBE are such single points on r²SCAN+rVV10's structures, and not those methods' own minima or saddles. RPBE has no dispersion term, so can put a state that dispersion binds, as it does a large adsorbed molecule, far too high.", "search": "Paths were searched with the potential PET-MAD (PET-MAD-S 1.6, learned from r²SCAN without spin), with D3(BJ) added. From 32 choices of reacting atoms it relaxed 224 poses with the bonds half made, tried to climb from 32 of them to saddles, and drove the bonds from 20 other starts, and found 44 paths, repeats included. The choices were of these sorts: at an OH bonded to one Ga, with that group's own hydrogen; at an OH bonded to one Ga, with the proton of a neighbour, an OH bonded to one Ga; at an OH bonded to one Ga, with the proton of a neighbour, an OH bonded to two Ga; at an OH bonded to two Ga, with that group's own hydrogen, from a start that also touches an OH bonded to one Ga; at an OH bonded to one Ga, with that group's own hydrogen, from a start that also touches an OH bonded to two Ga. A second learned potential made 189 further searches for saddles and relaxed 200 poses of the adsorbed gas. 4 of the lowest paths were then tried in DFT. The record gives one that runs downhill from the gas if there is one, and otherwise the lowest, preferring those without side reactions. A lower path, or another reaction altogether, may exist. Any barrier between the gas and the path's start wasn't searched for in DFT.", "zero_point_terms": "They are harmonic, from the vibrations of 19 atoms at and around the reacting bonds, with all the others held. Each is for r²SCAN+rVV10's own states, and needn't suit a method whose value is between others. None is given for a value whose free molecule isn't wholly among those atoms.", "warnings": "The optimiser's points go through the program's interface for dynamics, which can warn of a trajectory's energy whenever the search jumps to an unrelated structure. A real change of electronic state at a given structure shows against its single point, and is then listed as a doubt."}, "known_errors": ["This sort of step missed our check against measurements. Against 4 measured apparent activation energies, of silanes with silica's OH and of water with Al–CH₃, with zero-point terms added, r²SCAN+rVV10 was off by 0.27 eV on average (31% of their mean size), and too low in 2. On the same structures the error was 0.26 eV (30%) in HSE06-D3(BJ), 0.28 eV (33%) in rev-vdW-DF2, 0.48 eV (56%) in RPBE. Of 5 differences over 0.3 eV between those cases, r²SCAN+rVV10 had the right sign in 3, and was off by 0.45 eV (55%) on average. One reference was measured in supercritical CO₂, and one is our slope through two measured rates. No barrier of a metal precursor, or on a nitride, was checked. As a rough test of energies, one molecule's ligand exchanges in r²SCAN+rVV10 released this share of a whole cycle's measured heat, which includes the film's condensation: 72% for Al₂O₃.", "In 97 random steps of this kind, searched with one potential, a second search with twice the tries found a path more than 0.1 eV lower, or one with no barrier, in 16, where barriers averaged 0.9 eV. Three slower ones hadn't ended, and neither search can find a mechanism that wasn't among its routes.", "On our structures, mostly of non-metals, VASP's single points repeated 133 of r²SCAN+rVV10's barriers to 0.008 eV on average (1% of their mean size), and 159 reaction energies to 0.012 eV (1%). A finer k-mesh moved such values by under 0.01 eV on average (under 1%), and by 0.17 eV at most.", "Energies are electronic ones, extrapolated to no smearing, with no zero-point, thermal or entropy terms and no spin–orbit coupling. They hold for this slab and coverage, and the slab's size wasn't varied for this case."], "doubts": ["Some of these results are doubtful; see the notes after them."], "reacting_bonds": {"site_and_mechanism": "at an OH bonded to one Ga, with the proton of a neighbour, an OH bonded to two Ga", "bonds_to_form": ["H145–N171", "In169–O160"], "bonds_to_break": ["O134–H145"], "bonds_free_to_break_or_stay": ["In169–N171"]}, "outcome": "No barrier was found along this path. DFT followed it downhill to the reacted state. It starts 0.00 eV below the reactants apart, with the gas's nearest atom 2.7 Å from one of the surface's. The gas can also stay whole, as the adsorbed complex, and the barrier from that is unknown. The path's largest rise is from the path's end to the products apart.", "values": [{"quantity": "barrier from the path's start to its end", "definition": "No saddle was found, in r²SCAN+rVV10. The other methods didn't test that.", "eV": {"r²SCAN+rVV10": 0.0}}, {"quantity": "largest rise", "definition": "Each method's own largest rise from one state to a later one, between the reactants and the products, among the states that it calculated, but for the adsorbed complex. In r²SCAN+rVV10 it's from the path's end to the products apart.", "eV": {"r²SCAN+rVV10": 1.23, "HSE06-D3(BJ)": 1.07, "rev-vdW-DF2": 1.02, "RPBE": 0.0}, "agreement": "The slab's 3 methods with dispersion span 0.21 eV, or 17% of r²SCAN+rVV10's value.", "zero_point_term_to_add_eV": {"r²SCAN+rVV10": -0.1}}, {"quantity": "adsorption energy", "definition": "The energy of the adsorbed complex less that of the reactants apart. It's negative where the gas binds. The value includes a change of the surface's own, in which O112–Ga127 and Ga125–O153 parted. Places near the reacting sites were searched, and DFT also began from the lowest pose of a separate search over the whole face.", "eV": {"r²SCAN+rVV10": -2.7, "HSE06-D3(BJ)": -2.45, "rev-vdW-DF2": -2.12, "RPBE": 0.46}, "agreement": "The slab's 3 methods with dispersion agree on the sign, and span 0.58 eV, or 21% of r²SCAN+rVV10's value. RPBE, without dispersion, has the opposite sign to r²SCAN+rVV10."}, {"quantity": "reaction energy", "definition": "The energy of the products apart less that of the reactants apart. It's negative where the step releases energy. The surface after was relaxed from this path's end, and may not be in its lowest form.", "eV": {"r²SCAN+rVV10": -1.37, "HSE06-D3(BJ)": -1.33, "rev-vdW-DF2": -1.12, "RPBE": -0.31}, "agreement": "The slab's 3 methods with dispersion agree on the sign, and span 0.25 eV, or 18% of r²SCAN+rVV10's value. RPBE, without dispersion, has the same sign as r²SCAN+rVV10."}, {"quantity": "reaction energy to the lowest product found", "definition": "The same equation's energy, to the lowest product of a separate search over sites and conformers, which a learned potential proposed and DFT relaxed. No path to that product was calculated. This case's series take this value. Its route or site, before it relaxed: at an OH bonded to two Ga, with that group's own hydrogen, from a start that also touches an OH bonded to one Ga. In it O135 is bonded to Ga109, Ga127 and In169; O155 is bonded to H161, Ga127 and In169; In169 is bonded to N189, O135, O153, O155 and N180.", "eV": {"r²SCAN+rVV10": -2.84, "HSE06-D3(BJ)": -2.7, "rev-vdW-DF2": -2.31, "RPBE": -1.09}, "agreement": "The slab's 3 methods with dispersion agree on the sign, and span 0.53 eV, or 19% of r²SCAN+rVV10's value. RPBE, without dispersion, has the same sign as r²SCAN+rVV10."}, {"quantity": "reaction energy before anything leaves", "definition": "The energy of the path's end less that of the reactants apart.", "eV": {"r²SCAN+rVV10": -2.6, "HSE06-D3(BJ)": -2.4, "rev-vdW-DF2": -2.14, "RPBE": -0.18}, "agreement": "The slab's 3 methods with dispersion agree on the sign, and span 0.46 eV, or 18% of r²SCAN+rVV10's value. RPBE, without dispersion, has the same sign as r²SCAN+rVV10."}, {"quantity": "desorption energy of what leaves", "definition": "The energy of the products apart less that of the path's end. It includes the surface's relaxation afterwards, and no barrier to it was searched for.", "eV": {"r²SCAN+rVV10": 1.23, "HSE06-D3(BJ)": 1.07, "rev-vdW-DF2": 1.02, "RPBE": -0.14}, "agreement": "The slab's 3 methods with dispersion agree on the sign, and span 0.21 eV, or 17% of r²SCAN+rVV10's value. RPBE, without dispersion, has the opposite sign to r²SCAN+rVV10.", "zero_point_term_to_add_eV": {"r²SCAN+rVV10": -0.1}}], "notes": ["DFT's first path had no barrier, and ended on the surface, before anything left, at -2.60 eV from the reactants apart in r²SCAN+rVV10. It then tried the proposed paths whose products the potential put lower. That gave a path whose saddles and end reach -2.06 eV, and whose last energy, with any further reactions, is -1.29 eV. It was less sound or not clearly better, so this record gives the first. The first's last energy is -1.37 eV."], "states": {"about": "All of these are r²SCAN+rVV10's, unless a key names another method. An atom's number is its place in the cell, and a bonded neighbour is any atom within about 1.3 times the sum of the covalent radii, which at a saddle can be a mere contact. Energies count from the surface before the step, with any arriving gas far away. Stiff vibrations are the harmonic ones above 1300 cm⁻¹, of the atoms around the reacting bonds alone. A slab's gap and edges are those of the whole thin slab at its k-points, surface states and underside included, so they aren't the material's own. Where a molecule has no bound empty level, its LUMO is a state of its box. The dipole is the whole cell's, and is positive where its positive end is on top.", "in_order": [{"state": "the surface before the step", "is": "a minimum", "lengths_Å": {"O134–H145": 0.98}, "stiff_vibrations_per_cm": [3547, 3765], "bonded_neighbours_Å": {"O134": "H145 0.98, Ga141 1.87, Ga124 1.96", "H145": "O134 0.98", "O160": "H165 0.97, Ga144 1.80"}, "bader_charges_e": {"O134": -1.3, "H145": 0.62, "O160": -1.25}, "gap_eV": {"r²SCAN+rVV10": 3.46, "HSE06-D3(BJ)": 4.69}, "band_edges_from_the_vacuum_eV": {"r²SCAN+rVV10": {"highest_filled": -6.92, "lowest_empty": -3.46}, "HSE06-D3(BJ)": {"highest_filled": -7.78, "lowest_empty": -3.09}}, "dipole_e_Å": -0.04}, {"state": "the arriving gas", "is": "a molecule of InC₆H₁₈N₃", "lengths_Å": {"In169–N171": 2.04}, "bonded_neighbours_Å": {"In169": "N180 2.04, N171 2.04, N189 2.04", "N171": "C172 1.45, C170 1.45, In169 2.04"}, "bader_charges_e": {"In169": 1.54, "N171": -1.2}, "homo_lumo_gap_eV": {"r²SCAN+rVV10": 2.95, "HSE06-D3(BJ)": 3.81}}, {"state": "the adsorbed complex", "is": "a minimum off the path, the lowest that was found with the gas whole, which may lie at another site", "energy_eV": -2.7, "lengths_Å": {"In169–N171": 2.3, "N171–Ga125": 2.05, "N189–Ga127": 2.07}, "bonded_neighbours_Å": {"Ga125": "O137 1.87, O105 1.88, O132 1.88, O113 2.13, N171 2.05", "Ga127": "O129 1.89, O155 1.90, O107 1.96, O135 2.09, N189 2.07", "In169": "N180 2.09, N189 2.23, N171 2.30, O153 2.17, O135 2.36", "N171": "C172 1.48, C170 1.49, Ga125 2.05, In169 2.30", "N189": "C188 1.47, C190 1.48, Ga127 2.07, In169 2.23"}, "bader_charges_e": {"Ga125": 1.94, "Ga127": 1.95, "In169": 1.76, "N171": -1.18, "N189": -1.19, "sum over the atoms from the gas": 0.23}, "gap_eV": {"r²SCAN+rVV10": 1.6, "HSE06-D3(BJ)": 2.6}, "dipole_e_Å": 0.23, "other_bonds_since_the_reactants": "Ga125–N171, Ga126–O153, Ga127–N189, O135–In169 and O153–In169 formed, and O112–Ga127 and Ga125–O153 parted"}, {"state": "the path's start", "is": "no minimum, but the point from which DFT's free relaxation began, as the potential's search placed it", "energy_eV": 0.0, "lengths_Å": {"H145–N171": 4.49, "In169–O160": 4.66, "O134–H145": 0.97, "In169–N171": 2.03}}, {"state": "the path's end", "is": "a minimum", "energy_eV": -2.6, "lengths_Å": {"H145–N171": 1.04, "In169–O160": 2.26, "O134–H145": 1.8, "In169–N171": 2.27}, "bonded_neighbours_Å": {"O134": "Ga141 1.79, Ga124 1.84", "H145": "N171 1.04", "O160": "H165 0.99, Ga144 1.83, In169 2.26", "In169": "N180 2.07, N189 2.16, N171 2.27, O158 2.25, O160 2.26", "N171": "H145 1.04, C172 1.48, C170 1.48, In169 2.27"}, "bader_charges_e": {"O134": -1.32, "H145": 0.48, "O160": -1.29, "In169": 1.79, "N171": -1.13}, "gap_eV": {"r²SCAN+rVV10": 1.16, "HSE06-D3(BJ)": 2.17}, "dipole_e_Å": 0.09, "other_bonds_since_the_reactants": "O158–In169 formed"}, {"state": "the surface after the step", "is": "a minimum", "lengths_Å": {"In169–O160": 2.13}, "stiff_vibrations_per_cm": [3141], "bonded_neighbours_Å": {"O134": "Ga141 1.78, Ga124 1.82", "O160": "H165 1.00, Ga144 1.85, In169 2.13", "In169": "N180 2.04, N189 2.08, O160 2.13, O158 2.16"}, "bader_charges_e": {"O134": -1.31, "O160": -1.3, "In169": 1.75}, "gap_eV": {"r²SCAN+rVV10": 1.72, "HSE06-D3(BJ)": 2.75}, "band_edges_from_the_vacuum_eV": {"r²SCAN+rVV10": {"highest_filled": -4.78, "lowest_empty": -3.06}, "HSE06-D3(BJ)": {"highest_filled": -5.45, "lowest_empty": -2.7}}, "dipole_e_Å": 0.28, "other_bonds_since_the_reactants": "O158–In169 formed"}, {"state": "the leaving gas", "is": "a molecule of C₂H₇N", "lengths_Å": {"H145–N171": 1.01}, "bonded_neighbours_Å": {"H145": "N171 1.01", "N171": "H145 1.01, C170 1.45, C172 1.45"}, "bader_charges_e": {"H145": 0.34, "N171": -1.03}, "homo_lumo_gap_eV": {"r²SCAN+rVV10": 5.15, "HSE06-D3(BJ)": 5.61}}]}, "structures": {"about": "Positions in Å of the reacting groups and the atoms that hold them, with the vacuum along +z. The slab is periodic in its plane, so two bonded atoms may be printed a cell apart. The minima and saddles are r²SCAN+rVV10's.", "the path's start": "Ga124 7.23 1.88 14.23; O134 5.86 2.02 15.63; Ga141 4.24 1.08 15.83; Ga144 7.32 -1.05 15.81; H145 6.31 2.13 16.48; O158 10.24 0.34 17.52; O160 7.40 -0.22 17.41; H165 6.51 -0.02 17.74; In169 8.40 1.61 21.58; C170 6.73 3.79 20.31; N171 6.69 2.49 20.94; C172 5.36 2.12 21.37; H173 6.10 3.81 19.40; H174 6.37 4.59 20.97; H175 7.75 4.04 20.01; H176 5.36 1.14 21.84; H177 4.66 2.09 20.52; H178 4.95 2.84 22.10; C179 7.32 -1.18 22.30; N180 8.46 -0.30 22.25; C181 9.55 -0.76 23.09; H182 7.60 -2.20 22.01; H183 6.88 -1.24 23.31; H184 6.54 -0.84 21.61; H185 9.89 -1.76 22.77; H186 9.26 -0.85 24.15; H187 10.40 -0.08 23.03; C188 11.36 2.04 21.13; N189 10.11 2.74 21.33; C190 10.26 3.85 22.25; H191 12.10 2.71 20.67; H192 11.82 1.67 22.07; H193 11.24 1.19 20.46; H194 10.59 3.54 23.26; H195 11.01 4.56 21.88; H196 9.31 4.39 22.36", "the path's end": "Ga124 7.11 1.91 14.34; O134 5.84 2.13 15.67; Ga141 4.35 1.15 15.78; Ga144 7.29 -1.07 15.76; H145 6.46 2.23 17.36; O158 9.97 0.07 17.28; O160 7.17 -0.26 17.40; H165 6.21 -0.11 17.57; In169 8.50 1.04 18.68; C170 7.16 3.94 18.15; N171 6.82 2.51 18.29; C172 5.74 2.30 19.28; H173 6.72 4.33 17.24; H174 6.75 4.52 18.98; H175 8.24 4.09 18.15; H176 5.45 1.25 19.29; H177 4.87 2.90 19.02; H178 6.10 2.57 20.28; C179 7.20 -1.11 20.43; N180 8.16 -0.03 20.42; C181 9.33 -0.36 21.20; H182 7.59 -2.06 20.00; H183 6.91 -1.34 21.47; H184 6.30 -0.85 19.88; H185 9.86 -1.27 20.85; H186 9.05 -0.55 22.25; H187 10.05 0.46 21.20; C188 11.40 2.18 19.10; N189 9.99 2.58 19.03; C190 9.66 3.32 20.25; H191 12.02 3.07 19.30; H192 11.62 1.45 19.89; H193 11.72 1.77 18.14; H194 9.93 2.77 21.16; H195 10.20 4.28 20.27; H196 8.59 3.54 20.30"}, "notes_on_the_results": {"doubts": ["This path's product lies 1.5 eV above the lowest that was found in r²SCAN+rVV10, so the rise to it is this path's alone, and the step's may be far lower."]}, "run_times": ["search for the step's paths with the learned potential PET-MAD and D3(BJ) (196 atoms): 10,040 s on 16 vCPUs (AMD EPYC).", "first guesses at the step's saddles with the learned potential PET-MAD and D3(BJ) (196 atoms): 826 s on 16 vCPUs (AMD EPYC).", "searches for saddles and their ends with a learned potential, and not DFT, 3 runs (196 atoms): 22 to 378 s each on one shared H100.", "turning groups about their bonds, with no energies: 4 s on 4 vCPUs (AMD EPYC).", "relaxations with a learned potential, and not DFT, 2 runs (186 to 196 atoms): 59 to 76 s each on one shared H100.", "checks of the proposed structures with the learned potential PET-MAD and D3(BJ), 2 runs (196 atoms): 63 to 794 s each on 8 vCPUs (Intel Xeon).", "r²SCAN+rVV10 relaxation in our DFT code, with the learned potential PET-MAD choosing the steps, 12 runs (168 to 196 atoms): 45 to 768 s each on 16 vCPUs (AMD EPYC, AMD EPYC 9755, Intel Xeon).", "r²SCAN+rVV10 single point in our DFT code, with a search for lower electronic states, 20 runs (168 to 196 atoms): 86 to 363 s each on 16 vCPUs (AMD EPYC, AMD EPYC 9755, Intel Xeon, Intel Xeon 6975P-C).", "r²SCAN+rVV10 relaxation of a molecule in our DFT code, with the learned potential PET-MAD choosing the steps (28 atoms): 374 s on 16 vCPUs (Intel Xeon).", "r²SCAN+rVV10 single point of a molecule in our DFT code, with a search for lower electronic states (28 atoms): 30 s on 16 vCPUs (AMD EPYC).", "r²SCAN+rVV10 search for saddles and their ends in our DFT code, with the learned potential PET-MAD choosing the steps, 2 runs (196 atoms): 2,837 to 10,915 s each on 16 vCPUs (AMD EPYC, AMD EPYC 9755).", "search for the lowest product with the learned potential PET-MAD and D3(BJ) (196 atoms): 874 s on 16 vCPUs (Intel Xeon).", "relaxations with the learned potential PET-MAD and D3(BJ) (186 atoms): 244 s on 16 vCPUs (Intel Xeon).", "r²SCAN+rVV10 relaxation of a molecule in our DFT code, with the learned potential PET-MAD choosing the steps, 3 runs (10 atoms): 17 to 52 s each on 8 vCPUs (AMD EPYC, AMD EPYC 9755, Intel Xeon).", "r²SCAN+rVV10 single point of a molecule in our DFT code, with a search for lower electronic states, 3 runs (10 atoms): 19 to 80 s each on 8 vCPUs (AMD EPYC, AMD EPYC 9755).", "rev-vdW-DF2 single point in our DFT code, with a search for lower electronic states, 2 runs (168 to 186 atoms): 69 to 98 s each on 16 vCPUs (AMD EPYC, Intel Xeon).", "RPBE single point in our DFT code, with a search for lower electronic states, 2 runs (168 to 186 atoms): 55 to 69 s each on 16 vCPUs (AMD EPYC).", "HSE06-D3(BJ) single point in our DFT code, with a search for lower electronic states (186 atoms): 19 s on one H100.", "ωB97M-V single point in our DFT code, with a search for lower electronic states (186 atoms): 48 s on one H100.", "rev-vdW-DF2 single point of a molecule in our DFT code, with a search for lower electronic states (28 atoms): 32 s on 16 vCPUs (Intel Xeon).", "RPBE single point of a molecule in our DFT code, with a search for lower electronic states (28 atoms): 27 s on 16 vCPUs (Intel Xeon).", "HSE06-D3(BJ) single point of a molecule in our DFT code, with a search for lower electronic states (28 atoms): 12 s on one H100.", "rev-vdW-DF2 single point of a molecule in our DFT code, with a search for lower electronic states, 2 runs (10 atoms): 17 to 36 s each on 8 vCPUs (AMD EPYC, AMD EPYC 9755).", "RPBE single point of a molecule in our DFT code, with a search for lower electronic states, 2 runs (10 atoms): 12 to 16 s each on 8 vCPUs (AMD EPYC, AMD EPYC 9755).", "HSE06-D3(BJ) single point of a molecule in our DFT code, with a search for lower electronic states, 2 runs (10 atoms): 20 to 32 s each on 8 vCPUs (AMD EPYC, AMD EPYC 9755).", "HSE06-D3(BJ) single point in our DFT code, with a search for lower electronic states (168 atoms): 19 s on one H200.", "rev-vdW-DF2 single points on 3 structures in our DFT code, with a search for lower electronic states (196 atoms): 487 s on 16 vCPUs (AMD EPYC 9755).", "RPBE single points on 3 structures in our DFT code, with a search for lower electronic states (196 atoms): 216 s on 16 vCPUs (Intel Xeon 6975P-C).", "HSE06-D3(BJ) single points on 3 structures in our DFT code, with a search for lower electronic states (196 atoms): 2,328 s on 16 vCPUs (AMD EPYC 9755).", "r²SCAN+rVV10 force constants by finite differences in our DFT code, 12 runs (28 to 196 atoms): 423 to 3,275 s each on 16 vCPUs (AMD EPYC 9755, Intel Xeon, Intel Xeon 6975P-C).", "r²SCAN+rVV10 force constants by finite differences in our DFT code, 2 runs (10 atoms): 155 to 388 s each on 8 vCPUs (AMD EPYC, AMD EPYC 9755).", "ωB97M-V single point of a molecule in our DFT code, with a search for lower electronic states (28 atoms): 20 s on one H100.", "ωB97M-V single point of a molecule in our DFT code, with a search for lower electronic states (10 atoms): 79 s on 8 vCPUs (AMD EPYC 9755).", "ωB97M-V single point in our DFT code, with a search for lower electronic states (168 atoms): 32 s on one H200.", "rev-vdW-DF2 single points on 6 structures in our DFT code, with a search for lower electronic states (196 atoms): 674 s on 16 vCPUs (AMD EPYC 9755).", "RPBE single points on 6 structures in our DFT code, with a search for lower electronic states (196 atoms): 722 s on 16 vCPUs (AMD EPYC 9755).", "HSE06-D3(BJ) single points on 6 structures in our DFT code, with a search for lower electronic states (196 atoms): 114 s on one H100.", "ωB97M-V single points on 6 structures in our DFT code, with a search for lower electronic states (196 atoms): 249 s on one H100."]}